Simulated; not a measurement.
{"step": "cyclo[CH(SiI2)CHCHCHCH]* → cyclo[CH(SiI)CHCHCHCH]* + I*", "face": "ScSi(010)", "about": "Part of a network of reactions for the thermal atomic layer deposition of ScSi on itself. The slab was cut from the crystal at rev-vdW-DF2's lattice (a = 3.975, b = 9.870, c = 3.658 Å), and is 7.6 Å thick, with its lowest 50% of atoms held and Sc and Si outermost. In rev-vdW-DF2 it had the lowest surface energy of 26 endings of 9 low-index faces that aren't polar, each in its smallest cell, at chemical potentials midway between those of the film's equilibria with its two neighbouring solids. In rev-vdW-DF2's tests of this slab with Cl, CO and an adatom, a finer k-mesh than the energies' moved an energy of adsorption by up to 0.01 eV (0.6%), a wider cell (where the site was the same) by 0.007 eV (0.3%), and more held layers by 0.02 eV (1.1%), where the percentages are of those energies' mean size. Its low work function can bring the program's warning of density in the vacuum, but 7.5 Å more vacuum moved the energies of HN(CH₃)₂, CH₃ and Br by at most 0.001 eV (0.1% of their binding).", "method": "Plane-wave PAW DFT in our DFT code. rev-vdW-DF2 made the structures and vibrations, from starts that learned potentials proposed, and r²SCAN+rVV10, optB88-vdW and RPBE are single points on those structures. optB88-vdW is close kin to rev-vdW-DF2, so their agreement shows little, and RPBE has no dispersion, so it binds large fragments too weakly. A star marks what is adsorbed. Each fragment is alone in its cell on a clean face, where a film that grows is crowded and rough. Energies are electronic, with no zero-point energy unless they say so. The slab is Sc32Si32, with its lowest 32 atoms held, in a cell of 1.16 nm² by 25 Å, with a dipole correction. Its k-mesh is 2×2 shifted for structures and 3×3 for energies, which are extrapolated from a Gaussian smearing of 0.2 eV. Each energy had a search for lower electronic states. rev-vdW-DF2's also tested for a magnet, and the other methods have spin only where it found one. Wavenumbers are with the slab held still, so by the reduced mass the stretch of a bond to one of its atoms is too low, by up to about half where that atom is much the lighter. Reactants and products are each at their lowest found, and apart, from runs that aren't among those timed here. Atoms count as bonded within 1.22 times the sum of their covalent radii plus 0.1 Å, and hollows of different stacking aren't told apart.", "search": "The learned potential PET-MAD began 36 scans and 80 guesses with the bonds half made, and refined the lowest, which it also tried at 24 other places. Another learned potential climbed from 32 copies of the lowest tops. DFT tried 2 of the lowest paths, and a lower one may exist. Moves between sites and conformers are taken to be faster than the step. One calculator jumped between all these structures, which is the likely cause of any warning on its trajectory's energy.", "known_errors": ["Against 15 barriers of small molecules on Ru, Rh, Ir and NiAl, derived from measurements (three are those of functionals that match molecular beams, one of them RPBE), the mean absolute error was 0.41 eV (46% of the mean size) in rev-vdW-DF2, 0.50 (55%) in r²SCAN+rVV10, 0.35 (39%) in optB88-vdW and 0.16 (18%) in RPBE. On average rev-vdW-DF2 put the 7 from the gas 0.56 eV (77%) too low, the 5 splittings on the surface 0.29 eV (31%) too low and the 3 recombinations 0.28 eV (22%) too high. In rev-vdW-DF2, 29 differences between them of over 0.2 eV (0.87 on average) were 58% off, and 86% had the right sign. So rev-vdW-DF2 missed our pass mark (0.2 eV and 25%, with differences under 50% off and 85% right in sign). RPBE met it. Trends between faces are barely tested. No measured case had a halogen, a precursor or a large ligand, or was on Mo or a silicide.", "A random 162 steps were searched again on PET-MAD alone, about three times as hard and from another seed. In rev-vdW-DF2 its top was over 0.1 eV lower (about 14% of a typical barrier) in 24, and that much higher in 11. Only 10 of the lower ones were converged saddles that lead to the products, and those were at most 0.5 eV lower.", "As a test of the program alone, VASP made r²SCAN+rVV10 single points on the same structures for 1099 steps of smaller fragments without spin. Its barriers differed from our DFT code's by a mean 0.004 eV (0.6% of their mean size), and by at most 0.03."], "outcome": "On the lowest proposed path DFT couldn't converge this step's saddle, so the barrier is only an estimate, which may be too high or too low. The top is no stationary point: DFT relaxed it with its reacting coordinates held where PET-MAD's path was highest, and with springs on any other bond within the adsorbate that was about to part. ", "reaction_energy_eV": {"rev-vdW-DF2": -0.6, "r²SCAN+rVV10": -0.79, "optB88-vdW": -0.57, "RPBE": -1.34, "range": "0.77 eV, 93% of their mean size (0.22 eV without RPBE)", "signs": "agree"}, "in_rev-vdW-DF2": {"apart": {"cyclo[CH(SiI2)CHCHCHCH]*": "I to 1 Sc (×2); C to 1 Sc (×5); H to 1 Sc", "I*": "I to 2 Sc", "cyclo[CH(SiI)CHCHCHCH]*": "I to 2 Sc; Si to 2 Sc and 1 Si"}, "at_the_top": {"bonds_to_the_slab_Å": {"I1–Sc(s)": [3.0, 3.17], "I3–Sc(s)": [2.98], "C4–Sc(s)": [2.4], "H5–Sc(s)": [2.27], "C6–Sc(s)": [2.43], "C8–Sc(s)": [2.62], "C10–Sc(s)": [2.66], "C12–Sc(s)": [2.49]}, "own_bonds_Å": {"Si2–I3": 2.73, "Si2–C4": 1.91, "C4–H5": 1.15, "C4–C6": 1.49, "C6–C8": 1.41, "C8–C10": 1.41, "C4–C12": 1.51, "C10–C12": 1.43}, "bader_charge_e": -1.6, "bader_charges_e": {"I1": -0.66, "Si2": 0.93, "I3": -0.56, "C4": -0.7, "C6": -0.21, "C8": -0.1, "C10": -0.1, "C12": -0.27}, "work_function_eV": {"clean": 2.93, "with_it": 3.79}, "d_band_centre_of_the_bonded_atoms_when_clean_eV": 1.38, "largest_move_of_a_slab_atom_Å": 0.39, "wavenumbers_cm-1": "78i 19 42 45 50 75 80 87 122 142 163 193 233 247 379 545 643 675 727 763 782 814 865 906 942 1005 1013 1045 1066 1124 1227 1305 1390 1401 2318 3031 3112 3129 3136", "structure_Å": "I1 0.00 0.00 2.67; Si2 3.22 0.55 4.04; I3 3.26 3.06 2.98; C4 3.53 -0.44 2.43; H5 2.96 0.03 1.54; C6 3.33 -1.91 2.61; H7 2.35 -2.35 2.81; C8 4.58 -2.53 2.75; H9 4.74 -3.59 2.94; C10 5.61 -1.58 2.62; H11 6.67 -1.77 2.73; C12 5.02 -0.29 2.39; H13 5.55 0.67 2.44; Sc(s) 1.10 1.15 0.13; Sc(s) -1.22 -1.44 0.13; Sc(s) 3.63 3.81 0.11; Sc(s) 4.19 -1.49 0.38"}}, "run_times": ["a search for a fragment's poses with the learned potential PET-MAD (77 atoms): 860 s on 16 vCPUs (AMD EPYC).", "a search for a step's saddles with the learned potential PET-MAD (77 atoms): 2,672 s on 16 vCPUs (Intel Xeon).", "rev-vdW-DF2 search for a saddle and its ends in our DFT code, with the learned potential PET-MAD choosing the steps, 2 runs (77 atoms): 720 to 2,637 s each on 16 vCPUs (AMD EPYC, Intel Xeon).", "rev-vdW-DF2 relaxation of a slab in our DFT code (64 atoms): 66 s on 16 vCPUs (Intel Xeon).", "rev-vdW-DF2 single point on a slab in our DFT code, with a search for lower electronic states, 3 runs (64 to 77 atoms): 26 to 459 s each on 16 vCPUs (AMD EPYC, Intel Xeon).", "r²SCAN+rVV10 single point on a slab in our DFT code, with a search for lower electronic states, 2 runs (64 to 77 atoms): 99 to 146 s each on 16 vCPUs (AMD EPYC, Intel Xeon).", "optB88-vdW single point on a slab in our DFT code, with a search for lower electronic states, 2 runs (64 to 77 atoms): 34 to 60 s each on 16 vCPUs (AMD EPYC).", "RPBE single point on a slab in our DFT code, with a search for lower electronic states, 2 runs (64 to 77 atoms): 48 to 49 s each on 16 vCPUs (Intel Xeon).", "searches for saddles and their ends with a learned potential, and not DFT (77 atoms): 22 s on one shared H100.", "rev-vdW-DF2 force constants of an adsorbate by finite differences in our DFT code, 3 runs (77 atoms): 501 to 674 s each on 16 vCPUs (AMD EPYC, Intel Xeon)."]}